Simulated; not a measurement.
{"formula": "CuCoAlO4", "space_group": "P4_1", "property": "orbital make-up of the electronic states", "method": {"name": "r²SCAN+U (U = 3 eV on Cu and 2.3 eV on Co), with Löwdin's projections of the states", "program": "our DFT code", "known_error": "In our tests on eleven compounds of Cr to Ni, VASP's U, which acts on other orbitals than our DFT code's, gave the d states 1 to 9 points more of the valence edge, in one made the lowest empty state another band's, and moved the d states' centre up by up to 0.4 eV and the anion's p down by up to 0.6 in the five where those were compared, while another choice of orbitals often changes a share by 10 to 60% of itself."}, "notes": ["Our DFT code projects the states on free atoms' orbitals, made orthogonal by Löwdin's method, and our own script averages over energy, so counts and shares are approximate.", "A shell's centre is the mean energy of the middle 80% of its filled states, over all its element's atoms, and its marks are the means around their 10% and 90% points. Its count includes its share of the bonds, so a formally empty shell has one too.", "What a shell has below the lowest energy that is counted, as in the 2s bands of N, O and F, is left out, so its count can be short.", "Energies are from the valence-band top, and states are counted down to −12 eV. A shell may have gaps between its marks, so its centre is a mean and needn't be a level. Weight in a distant band can pull a mark far out, and the centre too.", "The U lowers the filled states of the shell that it acts on and raises the empty ones, so these figures depend on its size.", "The shares of the highest filled and the lowest empty state are means over any states that are degenerate with them. Those within 0.3 eV can differ, since a flatter band nearby can outweigh that state.", "The rest of the states lies in shells that aren't named, such as most elements' outer s, or in no orbital, as between the atoms. Most metals' empty p shells aren't projected on, so their neighbours' counts and shares take in part of that weight.", "The remaining notes are on the crystal's structure and ground state.", "In our tests on ten oxides and oxychlorides of divalent Cu, the gap in r²SCAN with a U missed measured ones by 0.4 eV on average, and was from 1.0 too narrow to 0.4 too wide.", "r²SCAN+U can choose the wrong magnetic order, or give one to a crystal that really has none.", "Where Cu is beyond divalent, the gap and the moments can be false: r²SCAN with a U gave both to LaCuO₃, whose films are paramagnetic metals (Wang et al., arXiv:2504.07369, 2025).", "With a U, an order of the d orbitals can distort a crystal far more than it really does."], "caution": "The crystal's structure or ground state is in some doubt; see the notes after the results.", "values": {"filled_shells": {"Cu 3d": {"electrons_per_atom": 9.1, "centre_eV": -3.49, "lower_mark_eV": -5.8, "upper_mark_eV": -1.1}, "Co 3d": {"electrons_per_atom": 7.2, "centre_eV": -1.88, "lower_mark_eV": -5.0, "upper_mark_eV": -0.4}, "Al 3p": {"electrons_per_atom": 0.6, "centre_eV": -4.48, "lower_mark_eV": -6.2, "upper_mark_eV": -1.7}, "O 2p": {"electrons_per_atom": 5.1, "centre_eV": -3.32, "lower_mark_eV": -6.0, "upper_mark_eV": -0.7}}, "shares_within_0.3_eV_of_the_valence_band_top_percent": {"O 2p": 52, "Co 3d": 28, "Cu 3d": 17, "the rest": 2}, "shares_within_0.3_eV_of_the_conduction_band_bottom_percent": {"Cu 3d": 70, "O 2p": 21, "Co 3d": 5, "the rest": 4}, "shares_of_the_highest_filled_state_percent": {"O 2p": 56, "Co 3d": 23, "Cu 3d": 18, "Al 3p": 1, "the rest": 2}, "shares_of_the_lowest_empty_state_percent": {"Cu 3d": 68, "O 2p": 22, "Co 3d": 6, "the rest": 3}}, "structure": {"cell": {"a": 5.634, "c": 8.27}, "sites": [["Cu", "4a", 0.2431, 0.2506, 0], ["Co", "4a", 0.0002, 0.7474, 0.1177], ["Al", "4a", 0.2517, 0.5037, 0.3701], ["O", "4a", 0.0245, 0.2537, 0.3866], ["O", "4a", 0.0262, 0.7503, 0.3486], ["O", "4a", 0.2525, 0.479, 0.5986], ["O", "4a", 0.255, 0.5172, 0.1384]], "relaxed_in": "r²SCAN+U (U = 3 eV on Cu and 2.3 eV on Co)", "starting_structure": "a calculated one from the Open Quantum Materials Database"}, "ground_state": {"method": "r²SCAN+U", "program": "our DFT code", "energy_above_hull_meV_per_atom": 31, "magnetic_order": "antiferromagnetic"}, "notes_on_the_results": {"notes": ["The remaining notes are on the crystal's structure and ground state.", "The crystal's relaxation began in space group P4_122 with 28 atoms in the primitive cell, and didn't keep that symmetry.", "The electrons with a U may settle in several states, and this is the lowest that a search found in this cell."]}, "run_times": {"this_property": ["Our DFT code, r²SCAN+U single point with density of states (56 atoms, 48 k-points, 7×7×7 k-mesh for the density of states, spin-polarised): 6.2 min on 16 vCPUs (AMD EPYC)."]}}